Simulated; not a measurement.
{"formula": "In3Sn", "space_group": "Immm", "property": "relaxed structure and formation energy", "method": {"name": "r²SCAN", "program": "dft", "known_error": "On alloys and other crystals with few anions or none in our tests, it missed measured formation enthalpies by 0.05 eV per atom and volumes by 1.5% on average. Its competing phases and elements may have used any of our builds. Put on one zero, their energies agreed within 0.13 meV per atom in nine of ten, but about one magnetic run in fifty ended in another state."}, "notes": ["A learned potential took the relaxation's first steps, and DFT finished it. No distortion of lower symmetry was looked for, except any that an order of spins or orbitals brings, so the crystal may be unstable against one.", "The values with spin–orbit coupling rest on a further run, with no atom moved. All the others leave it out.", "The hull is built from a list of measured and predicted phases of these elements, in the same method. Most of those were relaxed by a learned potential and then loosely by DFT, which in a few left the potential's cell as it was.", "The states at the Fermi level are averaged over about 0.1 eV.", "A label such as In1 counts that element's sites, in the structure's order.", "The formation energy is relative to tetragonal In and grey Sn.", "r²SCAN puts grey tin, the reference for Sn, about 0.1 eV per atom too far below white tin, the metal (against the real difference in Mehl et al., arXiv:2010.07168). So a metal's formation energy can be about 0.1 eV too high for each Sn atom, as our fit to measured intermetallics also finds, with a wide scatter. That changes its energy above the hull only where elemental Sn is a competing phase."], "caution": "Some of these results are doubtful; see the notes after them.", "values": {"formation_energy_eV_per_atom": 0.069, "energy_above_hull_meV_per_atom": 84, "cohesive_energy_eV_per_atom": 2.54, "band_gap_eV": 0.0, "states_at_fermi_level_per_eV_per_atom": 0.46, "unenhanced_sommerfeld_coefficient_mJ_per_K2_per_mol_of_atoms": 1.09, "density_g_per_cm3": 7.18, "volume_Å3_per_atom": 26.78, "magnetic_order": "none", "formation_energy_with_spin_orbit_eV_per_atom": 0.07, "band_gap_with_spin_orbit_eV": 0.0, "states_at_fermi_level_with_spin_orbit_per_eV_per_atom": 0.46, "dimensions_of_bonding": 3, "is_polar": false, "nearest_neighbours_Å": {"In–Sn": 3.25}, "neighbours": {"In1": "4 Sn at 3.29 Å and 6 In (2 at 3.31 and 4 at 3.34 Å)", "In2": "2 Sn at 3.25 Å and 8 In (4 at 3.29, 2 at 3.31 and 2 at 3.34 Å)", "Sn": "8 In (4 at 3.25 and 4 at 3.29 Å) and 2 Sn at 3.31 Å"}, "lowest_mixture_of_other_formulas": [{"formula": "In", "space_group": "Cmce", "share_of_atoms": 0.75, "formation_energy_eV_per_atom": -0.019, "lies_below_the_elements_reference": true, "structure_is_by_analogy": true}, {"formula": "Sn", "share_of_atoms": 0.25}], "energy_above_that_mixture_meV_per_atom": 84}, "measured": ["Measured on In3Sn (I4/mmm): band gap 0 eV (a metal, no gap)."], "structure": {"cell": {"a": 3.311, "b": 5.681, "c": 11.388}, "sites": [["In", "2a", 0, 0, 0], ["In", "4j", 0.5, 0, 0.2547], ["Sn", "2c", 0.5, 0.5, 0]], "relaxed_in": "r²SCAN", "before_relaxation": {"source": "a calculated one from the Alexandria database", "space_group": "Imm2", "cell": {"a": 3.466, "b": 10.986, "c": 5.743}, "sites": [["In", "2a", 0, 0, 0], ["In", "4d", 0, 0.2461, 0.3507], ["Sn", "2b", 0, 0.5, 0.0071]]}}, "notes_on_the_results": {"notes": ["The crystal's relaxation moved far from the starting structure.", "The crystal's relaxation began in space group Imm2 with 4 atoms in the primitive cell, and ended within 0.03 Å of the higher symmetry of space group Immm.", "Another structure of this formula, one from the Materials Project in space group C2/m, lies 7 meV per atom below the crystal. That structure has a formation energy of 0.063 eV per atom and 26.5 Å³ per atom, and is listed with 4 atoms in its primitive cell. On its own mesh of k-points, that structure's gap is zero in r²SCAN.", "No lower state came from starting with parallel or opposed spins."]}, "run_times": {"relaxation_and_ground_state": ["The learned potential PET-MAD, first guess at the structure, which DFT may not use (4 atoms): 9 s on 4 vCPUs (AMD EPYC).", "r²SCAN single point, 8 runs: from 9 s (4 atoms, 80 k-points, spin-polarised) to 35 s (8 atoms, 144 k-points, spin-polarised, light settings) on 4 vCPUs (Intel Xeon), summing to 2.4 min.", "r²SCAN single point, 2 runs (8 atoms, spin-polarised, light settings): 13 s (216 k-points) and 15 s (240 k-points) on 16 vCPUs (Intel Xeon).", "r²SCAN relaxation (4 atoms, 432 k-points, 12 steps): 67 s on 4 vCPUs (Intel Xeon).", "r²SCAN relaxation (4 atoms, 1,920 k-points, 11 steps): 45 s on 16 vCPUs (Intel Xeon).", "r²SCAN single point with band energies (4 atoms, 432 k-points, bands at 327 k-points): 53 s on 4 vCPUs (Intel Xeon).", "r²SCAN single point with density of states (4 atoms, 1,296 k-points): 54 s on 4 vCPUs (Intel Xeon).", "r²SCAN+SOC single point with density of states (4 atoms, 1,296 k-points): 28 s on 16 vCPUs (Intel Xeon).", "Together these used 49 vCPU-minutes."]}}